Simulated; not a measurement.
{"formula": "Y2FeIr4Ge3", "space_group": "P-4m2", "property": "magnetic moments under pressure", "method": {"name": "r²SCAN, from cells of slightly less and more volume with the shape and atoms relaxed, at 0 K", "program": "dft", "known_error": "In our tests of r²SCAN on three strongly magnetic metals, the net moment's fall with pressure was within 12% of the measured one in two of them, but three times too small in YFe₂, and in 29 crystals whose d ln m/d ln V was 1 or more, another meta-GGA found no magnetic order in half, and typically differed by a factor of two in the rest."}, "notes": ["The values leave out spin–orbit coupling.", "The remaining notes are on the crystal's structure and ground state.", "r²SCAN puts the magnetic metals Cr, Fe and Co too low in energy beside many of their compounds, so one that has been made can seem unstable, most of all where that element is among its competing phases.", "r²SCAN can give a metal moments that are too large, or that the real one lacks, and can choose the wrong order."], "values": {"log_moment_slope_with_log_volume": 0.76, "hydrostatic_bulk_modulus_GPa": 174}, "structure": {"cell": {"a": 4.135, "c": 10.228}, "sites": [["Y", "2g", 0, 0.5, 0.2513], ["Fe", "1a", 0, 0, 0], ["Ir", "1c", 0.5, 0.5, 0.5], ["Ir", "1d", 0, 0, 0.5], ["Ir", "2g", 0, 0.5, 0.8684], ["Ge", "1b", 0.5, 0.5, 0], ["Ge", "2g", 0, 0.5, 0.6328]], "relaxed_in": "r²SCAN", "starting_structure": "a calculated one from the Alexandria database"}, "ground_state": {"method": "r²SCAN", "program": "dft", "energy_above_hull_meV_per_atom": 48, "magnetic_order": "antiferromagnetic"}, "notes_on_the_results": {"notes": ["With 2% less and more volume (steps of 0.02 in ln V), and the shape and atoms relaxed, in the same magnetic order, the pressure changes by +3.65 and −3.33 GPa, which is a bulk modulus of 174 GPa. Each 1% of volume changes a by 0.35% and c by 0.30%.", "The integral of the spin density's size, which is 0.38 μB per atom, changes by −1.55% when squeezed and by +1.50% when stretched, so d ln m/d ln V is 0.76."]}, "run_times": {"this_property": ["r²SCAN relaxation in a fixed cell, 5 runs (20 atoms, 243 k-points, spin-polarised): from 31 s (1 step) to 68 s (3 steps) on 16 vCPUs, summing to 4.7 min."]}}